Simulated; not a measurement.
{"series": "The intrinsic stacking fault on (1 1 1) in diamond-cubic C, by free carriers", "what_changes": "the free carriers", "about": "These values are gathered from the members' own records, and the series may have further members that aren't given here. A pair of members is compared in the methods that have both. The methods disagree on it if two put it in opposite orders, each by more than any stated margin, and it's otherwise too close to tell if one is within that margin. Signs are counted likewise. A percentage is null where the mean size is within the margin. Agreement between methods doesn't show that they're right.", "quantities": [{"quantity": "the fault's energy, in mJ/m²", "methods_and_checks": [{"for": ["10×10²⁰ free electrons per cm³", "2×10²⁰ free electrons per cm³", "2×10²⁰ free holes per cm³", "10×10²⁰ free holes per cm³"], "about": "r²SCAN relaxed a member in the DFT code, with plane waves and PAW, and any other functional is a single point on that structure, scaled to its own volume but for HSE06 and TASK. The carriers have a uniform background of opposite charge in place of dopants, in the neutral crystal's lattice. The smearing weakens their binding, and a deep level can draw only on the carriers of this short cell. Against measured intrinsic, I2 and single Shockley faults in 20 semiconductors, the median error was 10% (6 mJ/m²) in r²SCAN, 11% in HSE06, 18% in PBEsol and 29% in LDA. r²SCAN missed by a factor of 1.7 to 4.6 in ZnO, where it was low, and in GaN, InN, BeO, ZnS and ZnSe, where it was high. Other stackings' energies weren't checked. The effect of strain or of carriers hasn't been checked against measurements."}, {"for": ["none"], "about": "r²SCAN relaxed a member in the DFT code, with plane waves and PAW, and any other functional is a single point on that structure, scaled to its own volume but for HSE06 and TASK. Against measured intrinsic, I2 and single Shockley faults in 20 semiconductors, the median error was 10% (6 mJ/m²) in r²SCAN, 11% in HSE06, 18% in PBEsol and 29% in LDA. r²SCAN missed by a factor of 1.7 to 4.6 in ZnO, where it was low, and in GaN, InN, BeO, ZnS and ZnSe, where it was high. Other stackings' energies weren't checked."}], "members": [{"member": "10×10²⁰ free electrons per cm³", "r2SCAN": 342.0, "HSE06": 359.0, "PBEsol": 296.0, "LDA": 317.0}, {"member": "2×10²⁰ free electrons per cm³", "r2SCAN": 304.0, "HSE06": 323.0, "PBEsol": 258.0, "LDA": 278.0}, {"member": "none", "r2SCAN": 296.0, "HSE06": 315.0, "PBEsol": 250.0, "LDA": 269.0}, {"member": "2×10²⁰ free holes per cm³", "r2SCAN": 293.0, "HSE06": 312.0, "PBEsol": 247.0, "LDA": 267.0}, {"member": "10×10²⁰ free holes per cm³", "r2SCAN": 287.0, "HSE06": 304.0, "PBEsol": 242.0, "LDA": 261.0}], "agreement": {"margin": 2.0, "all methods": {"on_each_member's_sign": {"agree": 5, "disagree": 0}, "on_each_pair's_order": {"agree": 9, "disagree": 0, "too_close_to_tell": 1}}, "HSE06 against r2SCAN": {"on_each_member's_sign": {"agree": 5, "disagree": 0}, "on_each_pair's_order": {"agree": 10, "disagree": 0}, "mean_difference": 18.2, "mean_absolute_difference_as_percent_of_the_mean_size": 6.0, "mean_absolute_difference_in_changes_between_members_as_percent_of_their_mean_size": 5.0}, "PBEsol against r2SCAN": {"on_each_member's_sign": {"agree": 5, "disagree": 0}, "on_each_pair's_order": {"agree": 10, "disagree": 0}, "mean_difference": -45.8, "mean_absolute_difference_as_percent_of_the_mean_size": 15.0, "mean_absolute_difference_in_changes_between_members_as_percent_of_their_mean_size": 1.7}, "LDA against r2SCAN": {"on_each_member's_sign": {"agree": 5, "disagree": 0}, "on_each_pair's_order": {"agree": 9, "disagree": 0, "too_close_to_tell": 1}, "mean_difference": -26.0, "mean_absolute_difference_as_percent_of_the_mean_size": 8.5, "mean_absolute_difference_in_changes_between_members_as_percent_of_their_mean_size": 3.3}}}]}